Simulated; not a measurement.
{"material": "amorphous SiO₂/largely crystalline HfO₂ with an oxide layer of 50% Be and 50% La, at 3.6×10¹⁴ cations/cm²", "family": "thinner and thicker dipole layers between amorphous silica and largely crystalline hafnia", "design": {"dopant": "La", "codopant": "Be", "share": 50, "cations": 4}, "added_cations_1e14_per_cm2": {"Be": 1.81, "La": 1.81}, "method": "Learned potentials made this structure. NEP89 quenched the two films, and PET-MAD relaxed them, and then, with every mass set to 25 u, melted the middle of the stack at 5000 K, held it at 3200 K for 4.5 ps, cooled it to 1400 K in 9 ps and then to 100 K, and relaxed it. r²SCAN at 500 eV (PAW, Γ point, dipole correction) then relaxed it for up to 12 steps, towards 0.12 eV/Å. Atoms tagged 0 stayed where the potentials put them, and those tagged 2 moved as one body. The undoped stacks' and crystalline oxides' values were calculated beforehand in the DFT code, with the same PAW files. A threshold shift is the vacuum step of a blank, which is the same stack with a layer of HfO₂, less this stack's. The blank's layer has as many cations as this one. What HSE06 adds to the blank is taken from a blank with eight. No cell was tested for whether bonds still join the silica to the hafnia.", "check_against_measurements": "At this dose the method failed its check. With La, Al and Y, mean shifts from the blank were 0.165 V off, where predicting no shift gives 0.166, though the three came out in the measured order. From the stack with no layer, which wasn't the check's zero, they were 0.05 V off. The measured values were interpolated or scaled from other doses, and the other elements and quantities are unchecked at this one. No measured shift was compared for Be. Measured with La alone, in other stacks: −55 mV for each 10¹⁴/cm² (Suarez-Segovia et al., IEEE Electron Device Letters), and −0.35 V from a cap of unknown dose (Sato et al., VLSI Symposium 2008).", "limits": "There is no silicon channel, gate metal or fixed charge, and the layer was put at the interface by hand. The potentials have no explicit long-range electrostatics. PET-MAD's energies favour large dipoles more than r²SCAN's do, so it probably exaggerates differences between layers. The slab's free faces can set its gap. The melt's height is fixed by an assumed volume for each oxide, which the added thickness mostly repeats.", "note": "This is one small glass. Its step scatters from glass to glass by 0.6 to 1.2 V, depending on the layer, so only the mean of many is a prediction. A state's shares are as the DFT code divides it among the atoms, and another division would give other shares.", "zero_of_the_shifts": "The blank only adds HfO₂ to HfO₂, which should shift nothing, yet its vacuum step lies 0.21 ± 0.05 V from that of the stack with no layer, for an unknown cause. So the zero of these shifts is unsure by about that much, and those from the blank were mostly more negative than the measured ones.", "threshold_shift_of_all_cells_V": {"mean": -0.301, "standard_error": 0.077, "cells": 127, "mean_from_the_stack_with_no_layer": -0.089}, "r2SCAN": {"vacuum_step_hafnia_less_silica_eV": -2.472, "slab_gap_eV": 3.74, "highest_filled_state_shares": {"Si": 0.03, "O": 0.94, "Hf": 0.01, "Be": 0.0, "La": 0.03}, "lowest_empty_state_shares": {"Si": 0.0, "O": 0.44, "Hf": 0.56, "Be": 0.0, "La": 0.0}, "threshold_shift_V": 0.257, "largest_force_left_eV_per_angstrom": 0.734, "dopants": {"Be": {"effective_coordination_number": 3.31, "oxygen_bond_angstrom": 1.597, "share_of_its_oxygens_on_Si": 0.43, "share_of_its_oxygens_on_Hf": 0.57}, "La": {"effective_coordination_number": 6.02, "oxygen_bond_angstrom": 2.493, "share_of_its_oxygens_on_Si": 0.42, "share_of_its_oxygens_on_Hf": 0.75}}, "Si_O_Si_bridges": 40, "oxygens_on_one_Si": 16, "O_O_bonds": 0}, "structure_from_the_learned_potentials": {"cell_angstrom": [10.5, 10.5, 28.0], "elements": "Si O Si Si Si O O Si O O Si O O O O O Si O Si O O O O Si O Si Si O O O O Si O O O Si Si Si O O O Si Si Si Si O Si O O O O O O Si O O Si O O O O O O O O O Si O O Si O O Hf Hf O O O O Hf O Hf O O O O O O O Hf O O O O Hf Hf O O O Hf Hf O O Hf Hf O O O Hf O O O O O O O Hf Hf O Hf O O O O O O O O Hf O Hf O Hf Hf O O Hf O Hf O Hf O Hf Hf O Be O O La O O Be O La", "tags": "000101000001100001110101011000110100001110110110101011000011010011101011212221211122111211212222122122212211221122212211112211121211211221221111111111111", "positions_angstrom": [[4.517, 4.554, 6.39], [3.075, 4.313, 7.084], [4.161, 9.939, 6.407], [8.716, 6.672, 12.088], [8.043, 7.101, 6.473], [4.393, 0.695, 10.401], [4.951, 3.144, 5.734], [3.866, 0.668, 8.888], [1.1, 3.578, 8.75], [8.564, 9.489, 8.839], [5.426, 1.963, 6.751], [8.008, 9.746, 11.454], [1.606, 1.192, 14.49], [9.339, 2.092, 8.478], [1.422, 2.11, 6.643], [8.844, 5.83, 5.876], [1.598, 0.598, 7.224], [8.807, 7.443, 13.519], [5.133, 3.355, 13.022], [9.121, 7.509, 10.766], [9.036, 8.365, 6.535], [4.59, 6.832, 11.953], [6.899, 2.22, 7.316], [0.086, 4.329, 16.362], [2.257, 0.732, 8.702], [5.723, 5.823, 11.396], [9.056, 9.141, 10.404], [7.51, 6.721, 7.97], [4.508, 1.939, 8.105], [8.569, 0.456, 6.582], [2.303, 8.109, 11.428], [1.332, 9.4, 11.706], [5.689, 4.797, 7.497], [4.899, 4.531, 14.161], [2.621, 10.382, 6.188], [6.006, 6.187, 8.269], [9.541, 4.578, 6.592], [8.461, 1.982, 7.097], [2.945, 7.241, 13.888], [5.759, 5.988, 9.814], [0.133, 9.6, 10.62], [9.264, 9.726, 7.371], [1.195, 2.729, 14.302], [5.625, 4.86, 15.58], [1.624, 3.633, 7.197], [3.905, 2.31, 12.532], [3.794, 0.752, 11.898], [5.227, 0.574, 5.936], [7.102, 6.382, 12.028], [0.638, 4.596, 6.333], [0.708, 3.306, 12.776], [5.017, 7.252, 7.549], [2.248, 0.265, 11.763], [2.985, 6.905, 12.297], [9.304, 4.631, 8.226], [4.519, 5.859, 5.399], [5.155, 7.275, 5.922], [0.322, 10.137, 7.416], [2.388, 7.376, 17.48], [4.609, 10.326, 12.942], [6.736, 7.377, 5.538], [2.266, 9.408, 15.728], [4.384, 8.617, 5.501], [4.37, 9.854, 8.047], [0.705, 9.152, 13.173], [9.688, 3.362, 10.66], [9.684, 3.725, 12.22], [8.979, 3.137, 6.075], [2.316, 5.478, 12.052], [10.008, 3.449, 9.111], [2.39, 3.785, 14.36], [10.461, 5.712, 15.539], [3.628, 2.947, 21.081], [1.381, 9.261, 17.632], [8.871, 1.536, 20.595], [3.63, 1.574, 22.555], [1.881, 4.065, 20.778], [2.687, 0.016, 18.397], [0.129, 2.95, 21.076], [7.481, 8.327, 15.543], [6.588, 9.509, 16.869], [5.498, 3.579, 16.592], [5.377, 1.536, 20.595], [3.626, 6.834, 22.526], [8.643, 3.001, 13.153], [0.048, 8.483, 18.9], [8.324, 9.892, 17.962], [1.883, 9.321, 20.767], [5.377, 6.284, 18.421], [5.37, 0.684, 17.328], [7.129, 4.395, 22.599], [10.23, 8.755, 16.301], [3.625, 4.392, 22.601], [0.132, 8.205, 21.047], [5.377, 5.543, 22.164], [8.877, 4.062, 20.784], [0.403, 0.65, 17.354], [3.634, 9.631, 22.585], [8.881, 0.28, 22.172], [0.333, 10.049, 14.828], [5.376, 4.062, 20.789], [0.131, 4.395, 22.593], [7.131, 8.201, 21.051], [1.904, 5.71, 18.566], [0.128, 6.834, 22.519], [5.374, 6.79, 20.573], [3.748, 5.395, 19.033], [8.98, 1.344, 18.271], [5.386, 9.319, 20.77], [1.881, 6.794, 20.568], [1.485, 4.179, 17.241], [6.852, 5.146, 18.812], [7.126, 1.577, 22.556], [0.133, 9.632, 22.585], [0.13, 1.576, 22.546], [8.826, 5.485, 18.758], [3.633, 8.202, 21.048], [7.126, 6.835, 22.527], [5.501, 2.39, 18.202], [5.88, 8.178, 18.219], [9.578, 5.332, 12.257], [8.7, 7.073, 17.56], [8.873, 6.791, 20.569], [7.135, 9.632, 22.59], [7.301, 2.47, 18.996], [9.259, 4.261, 17.278], [9.126, 0.318, 14.219], [1.88, 5.543, 22.157], [8.208, 1.893, 16.591], [7.126, 2.948, 21.082], [0.05, 2.51, 19.038], [8.66, 6.712, 15.478], [8.878, 5.542, 22.159], [0.176, 5.391, 19.357], [7.156, 5.384, 15.378], [5.384, 0.28, 22.174], [1.884, 1.538, 20.593], [7.927, 1.82, 14.66], [8.881, 9.32, 20.767], [1.884, 0.28, 22.171], [4.888, 8.968, 15.601], [1.836, 1.777, 18.497], [3.44, 7.702, 15.669], [4.792, 6.1, 16.342], [9.351, 8.554, 17.753], [6.106, 2.339, 13.784], [5.542, 4.24, 11.725], [4.243, 0.713, 15.065], [6.606, 0.261, 15.054], [3.611, 2.702, 18.891], [1.993, 4.389, 12.983], [10.495, 3.03, 15.356], [6.926, 9.191, 13.331]]}, "structure_after_r2SCAN": {"cell_angstrom": [10.5, 10.5, 28.0], "elements": "Si O Si Si Si O O Si O O Si O O O O O Si O Si O O O O Si O Si Si O O O O Si O O O Si Si Si O O O Si Si Si Si O Si O O O O O O Si O O Si O O O O O O O O O Si O O Si O O Hf Hf O O O O Hf O Hf O O O O O O O Hf O O O O Hf Hf O O O Hf Hf O O Hf Hf O O O Hf O O O O O O O Hf Hf O Hf O O O O O O O O Hf O Hf O Hf Hf O O Hf O Hf O Hf O Hf Hf O Be O O La O O Be O La", "tags": "000101000001100001110101011000110100001110110110101011000011010011101011212221211122111211212222122122212211221122212211112211121211211221221111111111111", "positions_angstrom": [[4.517, 4.554, 6.39], [3.075, 4.313, 7.084], [4.161, 9.939, 6.407], [8.478, 6.972, 12.159], [8.043, 7.101, 6.473], [4.273, 0.785, 10.449], [4.951, 3.144, 5.734], [3.866, 0.668, 8.888], [1.1, 3.578, 8.75], [8.564, 9.489, 8.839], [5.426, 1.963, 6.751], [7.838, 9.943, 11.396], [0.897, 1.564, 14.487], [9.339, 2.092, 8.478], [1.422, 2.11, 6.643], [8.844, 5.83, 5.876], [1.598, 0.598, 7.224], [8.592, 7.674, 13.622], [4.817, 3.74, 13.054], [9.087, 7.755, 10.898], [9.036, 8.365, 6.535], [4.351, 7.099, 11.734], [6.899, 2.22, 7.316], [-0.226, 5.034, 16.338], [2.257, 0.732, 8.702], [5.575, 6.128, 11.383], [8.958, 9.338, 10.419], [7.51, 6.721, 7.97], [4.508, 1.939, 8.105], [8.569, 0.456, 6.582], [2.152, 8.414, 11.297], [1.178, 9.684, 11.608], [5.689, 4.797, 7.497], [4.458, 4.952, 14.126], [2.621, 10.382, 6.188], [6.006, 6.187, 8.269], [9.541, 4.578, 6.592], [8.461, 1.982, 7.097], [2.914, 7.744, 13.77], [5.774, 6.058, 9.815], [-0.008, 9.93, 10.536], [9.264, 9.726, 7.371], [0.776, 3.144, 14.363], [5.101, 5.27, 15.598], [1.624, 3.633, 7.197], [3.684, 2.678, 12.411], [3.597, 1.067, 11.904], [5.227, 0.574, 5.936], [6.836, 6.901, 12.048], [0.638, 4.596, 6.333], [0.408, 3.764, 12.856], [5.017, 7.252, 7.549], [2.046, 0.572, 11.788], [2.81, 7.244, 12.231], [9.304, 4.631, 8.226], [4.519, 5.859, 5.399], [5.155, 7.275, 5.922], [0.322, 10.137, 7.416], [2.051, 8.16, 17.553], [4.357, 10.725, 13.054], [6.736, 7.377, 5.538], [1.816, 9.864, 15.54], [4.384, 8.617, 5.501], [4.37, 9.854, 8.047], [0.447, 9.314, 13.003], [9.635, 3.462, 10.657], [9.401, 3.944, 12.169], [8.979, 3.137, 6.075], [2.09, 5.824, 12.188], [10.008, 3.449, 9.111], [2.151, 3.957, 14.422], [10.352, 6.44, 15.557], [3.071, 3.691, 20.991], [0.984, 10.087, 17.496], [8.314, 2.28, 20.506], [3.073, 2.318, 22.465], [1.324, 4.809, 20.689], [2.361, 1.146, 17.612], [-0.428, 3.694, 20.986], [7.033, 8.629, 15.491], [6.278, 9.918, 16.868], [4.896, 3.981, 16.584], [4.82, 2.28, 20.505], [3.069, 7.578, 22.436], [8.416, 3.129, 13.097], [-0.288, 9.158, 18.834], [7.926, 10.492, 17.919], [1.326, 10.065, 20.677], [4.87, 6.925, 18.401], [5.154, 1.123, 17.381], [6.572, 5.139, 22.51], [9.888, 9.514, 16.325], [3.068, 5.136, 22.511], [-0.425, 8.949, 20.957], [4.82, 6.287, 22.075], [8.32, 4.806, 20.694], [-0.176, 1.31, 17.722], [3.078, 10.375, 22.495], [8.325, 1.024, 22.083], [-0.112, 10.319, 14.528], [4.82, 4.806, 20.699], [-0.426, 5.139, 22.504], [6.574, 8.945, 20.961], [1.393, 6.53, 18.581], [-0.429, 7.578, 22.429], [4.817, 7.534, 20.483], [3.189, 6.123, 19.071], [8.453, 1.986, 18.27], [4.829, 10.063, 20.68], [1.324, 7.538, 20.479], [1.052, 4.76, 17.364], [6.348, 5.812, 18.75], [6.569, 2.321, 22.466], [-0.424, 10.376, 22.495], [-0.426, 2.32, 22.456], [8.332, 6.154, 18.716], [3.076, 8.946, 20.959], [6.569, 7.579, 22.438], [4.927, 2.828, 18.242], [5.702, 8.724, 18.41], [9.092, 5.505, 12.186], [8.348, 7.753, 17.532], [8.316, 7.535, 20.48], [6.578, 10.376, 22.5], [6.73, 3.185, 18.903], [8.78, 5.211, 16.989], [8.611, 0.507, 14.073], [1.323, 6.287, 22.068], [7.909, 2.512, 16.479], [6.569, 3.692, 20.992], [-0.602, 3.397, 18.942], [8.21, 7.022, 15.559], [8.321, 6.286, 22.07], [-0.351, 6.095, 19.322], [6.638, 5.785, 15.407], [4.827, 1.024, 22.084], [1.328, 2.282, 20.504], [7.525, 2.114, 14.627], [8.324, 10.064, 20.678], [1.327, 1.024, 22.081], [4.421, 9.398, 15.896], [1.25, 2.745, 18.347], [2.975, 8.186, 15.635], [4.283, 6.546, 16.343], [9.012, 9.222, 17.732], [5.74, 2.772, 13.925], [5.462, 4.576, 11.837], [3.839, 1.107, 15.244], [6.226, 0.594, 15.087], [3.088, 3.449, 18.906], [1.778, 4.706, 13.072], [10.198, 3.676, 15.44], [6.636, 9.53, 13.252]]}, "run_times": ["melt and quench of 2 cells with the learned potential PET-MAD, 64 runs (153 atoms): 1,815 to 4,744 s each on 4 vCPUs (AMD EPYC, Intel Xeon).", "r²SCAN relaxation, 127 runs (153 atoms): 96 to 649 s each on 16 vCPUs (AMD EPYC, Intel Xeon).", "HSE06 single point, 4 runs (153 atoms): 370 to 755 s each on 16 vCPUs (AMD EPYC, Intel Xeon)."]}